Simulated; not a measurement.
{"property": "adsorption energy", "adsorbate": "AlMe2Cl", "adsorbate_name": "chlorodimethylaluminium", "adsorbate_formula": "C2H6AlCl", "surface": "a free monolayer of MoS₂", "series": ["Adsorption of the methylaluminium chlorides on a free monolayer of MoS₂, changing the number of Cl", "Adsorption of compounds of Al on a free monolayer of MoS₂, changing the ligands", "Adsorption of AlMe2Cl on layered materials, changing the material"], "definition": "The energy of the slab with one adsorbate, less those of the relaxed clean slab and the free adsorbate, so that a negative one means binding. It has no zero-point, thermal or spin–orbit term.", "method": "Plane-wave PAW DFT, with a dipole correction and Gaussian smearing of 0.01 eV, extrapolated to none. r²SCAN+rVV10 relaxed the slabs at a cutoff of 570 eV with a shifted 2×2 mesh. rev-vdW-DF2, RPBE-D3, HSE06-D3 and ωB97M-V are self-consistent single points on those structures, at 510 eV (570 for ωB97M-V). D3 is the dftd3 library's, with zero damping for RPBE and Becke–Johnson damping for HSE06. The free adsorbate is in a box, at Γ, relaxed from a conformer that the learned potential OrbMol chose. The DFT code's cutoffs are the middle of a smooth edge, and its single points have its search for lower electronic states. The slab's runs have no spin, and that with the adsorbate was tested for a magnetic state.", "slab": "The sheet has the bulk crystal's lattice, and one atom is held so that it can't drift. Its cell has 32 S and 16 Mo, and one adsorbate on one side, which is 0.72 per nm².", "search": "The learned potential PET-MAD with D3 and another learned potential proposed poses from 240 starts and 72 further moves. DFT took a few steps in 10 trials, and went on to relax 3. The search was for the whole molecule, and didn't look for its reactions, whose products may lie much lower. Starts were put in contact, so a barrier may lie between the gas and a structure here.", "known_errors": "Against 9 measured energies of hydrocarbons, N₂ and CO on graphite or graphene, r²SCAN+rVV10 passed our check. It missed them by 0.01 eV on average (3% of their mean), and changes between like cases by 0.02 eV (7%). The other methods' errors in the energies were 6% in rev-vdW-DF2 and 6% in RPBE-D3. None of those adsorbates had Al or Cl, so this case counts as unchecked. In 76 adsorptions of molecules on silicon and, less often, its oxide and nitride, mostly weak ones, the mean differences from our values corrected to CCSD(T) were 8% (0.05 eV) for r²SCAN+rVV10, 10% for rev-vdW-DF2, 12% for ωB97M-V, 15% for RPBE-D3 and 17% for HSE06-D3. In 70 random cases, two searches that were at least as thorough as this one differed by over 0.05 eV in five (by up to 1.2 eV, or about 50%), and in a sixth only one of them found a minimum with the molecule whole. So a lower structure is missed in a few per cent or more. In 25 cases, 1.3 to 2 times the area moved the energy by 0.02 eV on average (1%), and 0.19 at most. In 27 cases on nine crystalline faces, a slab half as thick again moved it by 0.01 eV on average (1%) and 0.08 at most, but on rutile TiO₂(110) the thickness moved it by up to 0.3 eV (12%).", "notes": ["The energies count from a single molecule, but its vapour can be largely dimers or larger clusters, from which it would bind less strongly."], "adsorption_energy_eV": {"r²SCAN+rVV10": -0.57, "rev-vdW-DF2": -0.54, "RPBE-D3": -0.62, "HSE06-D3": -0.84, "ωB97M-V": -0.64}, "agreement": "The 5 functionals agree on the sign. They span 0.30 eV, or 53% of r²SCAN+rVV10's value.", "the_same_from_half_of_[AlMe2Cl]2_eV": {"r²SCAN+rVV10": 0.15, "rev-vdW-DF2": 0.1, "RPBE-D3": -0.05, "HSE06-D3": -0.14, "ωB97M-V": 0.05}, "log10_of_the_desorption_rate_per_s": {"about": "Only an estimate, which takes the binding energy for the barrier. Its prefactor of 1e16 per second is assumed, and could be off by two or three powers of ten. Each 0.1 eV of error in the energy is about another, and r²SCAN+rVV10 mostly binds too strongly, so the true rate is probably higher, and may lie outside the range. A reaction may come first.", "150 °C": {"r²SCAN+rVV10": 9, "range_over_the_functionals": [6, 10]}, "300 °C": {"r²SCAN+rVV10": 11, "range_over_the_functionals": [9, 11]}}, "in_r²SCAN+rVV10": {"geometry": {"about": "A bond here is a distance within 0.4 Å of the sum of two covalent radii, or 0.3 Å with H, and a partial one within about 0.7 Å.", "binding": "Its Al is near enough to the surface's S for a long or partial bond.", "bonds_to_the_surface": {"adsorbate Al (which had bonds to 2 C and 1 Cl) to surface S (which had bonds to 3 Mo)": {"ang": [2.73], "bond_index_ICOBI": [0.31]}}, "height_of_its_lowest_Al_over_the_outermost_S_ang": 2.75, "its_most_changed_bonds_free_and_adsorbed_ang": {"Al–Cl": [[2.112, 2.139]], "Al–C": [[1.937, 1.947], [1.937, 1.946]]}, "angles_free_and_adsorbed_deg": {"at its bonded Al": [[116.4, 116.5, 127.1], [114.3, 115.2, 122.2]]}, "largest_move_in_the_slab_but_for_H_ang": {"Mo": 0.04}, "shortest_distance_to_its_periodic_images_ang": 7.86}, "parts_of_the_energy_eV": {"straining_the_slab": 0.01, "straining_the_adsorbate": 0.15, "joining_the_two_in_those_shapes": -0.73}, "rVV10's_term_within_the_whole_eV": -0.35, "bader_charges_e": {"net_on_the_adsorbate's_atoms": 0.02, "at_its_closest_bonds_before_and_after": {"adsorbate Al (which had bonds to 2 C and 1 Cl)": [2.36, 2.37], "surface S (which had bonds to 3 Mo)": [-0.66, -0.82]}}, "dipole_of_the_free_adsorbate_debye": 2.09, "shift_of_the_vacuum_level_on_adsorption_eV": 0.34, "structure": {"about": "In Å, from the slab's nearest atom, with z along the outward normal.", "cell_ang": [[12.693, 0.0, 0.0], [-6.346, 10.992, 0.0], [0.0, 0.0, 24.0]], "adsorbate": ["Al 0.13 -0.03 2.73", "C 0.46 1.85 3.10", "H 0.28 1.99 4.17", "H -0.19 2.54 2.57", "H 1.50 2.15 2.91", "C 1.46 -1.41 3.09", "H 2.42 -1.27 2.58", "H 1.11 -2.42 2.88", "H 1.67 -1.35 4.16", "Cl -1.89 -0.68 2.99"], "nearest_atoms_of_the_slab": ["S 0.00 0.00 0.00", "S -1.60 2.76 -0.02", "S 1.59 -2.76 -0.03", "S 3.18 0.01 -0.02", "S 1.59 2.76 -0.03", "S -3.21 0.01 -0.02", "S -1.60 -2.76 -0.02", "S 4.75 -2.75 -0.02", "S -0.01 5.50 -0.02", "Mo 3.16 -1.83 -1.58"]}}, "orbital_levels_from_the_vacuum_eV": {"about": "A thin slab's edges differ from a thick crystal's, and may be those of either face. An empty level within 1.2 eV of the vacuum is left out.", "r²SCAN+rVV10": {"clean_slab_over_the_whole_zone": {"highest_filled": -6.16, "lowest_empty": -4.4}, "free_adsorbate": {"highest_filled": -6.88}, "clean_slab_on_the_mesh": {"highest_filled": -6.19, "lowest_empty": -4.34}, "with_the_adsorbate_on_the_mesh": {"highest_filled": -6.5, "lowest_empty": -4.68, "shares_of_those_on_the_adsorbate": [0.03, 0.0]}}, "HSE06": {"clean_slab_over_the_whole_zone": {"highest_filled": -6.38, "lowest_empty": -4.23}, "free_adsorbate": {"highest_filled": -7.51}, "clean_slab_on_the_mesh": {"highest_filled": -6.44, "lowest_empty": -4.16}, "with_the_adsorbate_on_the_mesh": {"highest_filled": -6.8, "lowest_empty": -4.54, "shares_of_those_on_the_adsorbate": [0.02, 0.0]}}}, "runs_below": "They are those on the slab with its adsorbate, and any that ran out of memory. The references' had like inputs, and are left out with their warnings. The first steps were stopped after six on purpose, which the DFT code can call a failure.", "run_times": ["relaxations with a learned potential, and not DFT, 2 runs (58 atoms): 1 to 21 s each on one shared H100.", "anneals by molecular dynamics, and relaxations with a learned potential, and not DFT (58 atoms): 36 s on one shared H100.", "search for poses with the learned potential PET-MAD-S 1.6.0 and D3 (58 atoms): 445 s on 16 vCPUs (AMD EPYC).", "r²SCAN+rVV10 first steps from several poses in the DFT code, 3 runs (58 atoms): 185 to 455 s each on 8 vCPUs (AMD EPYC).", "r²SCAN+rVV10 relaxation, 3 runs (58 atoms): 40 to 258 s each on 8 vCPUs (AMD EPYC).", "r²SCAN+rVV10 single point, 2 runs (58 atoms): 379 to 469 s each on 8 vCPUs (AMD EPYC).", "rev-vdW-DF2 and RPBE single points (58 atoms): 43 s on 8 vCPUs (AMD EPYC).", "HSE06 single point (58 atoms): 21 s on one H200.", "ωB97M-V single point (58 atoms): 38 s on one H200.", "run in the DFT code that needed more memory: 62 s on 8 vCPUs (AMD EPYC)."]}